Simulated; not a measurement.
{"formula": "BiInAl2S6", "space_group": "C2/c", "property": "large polarons", "method": {"name": "r²SCAN, by Fröhlich's model and Feynman's solution of it, from the band masses, the Born charges and the vibrations at Γ", "program": "dft", "known_error": "In our tests on six simple semiconductors and halides, the electrons' coupling lay within 20% of the value that follows from measurements in five (listed by Devreese, arXiv:cond-mat/0004497) and was half of it in CuCl (whose measured phonon we took from memory), and holes, edges of d or f bands and compounds of Pb, Bi or Po weren't tested."}, "notes": ["Spin–orbit coupling is left out. Where an edge is made of the levels of Bi or In, other than s levels, it can change that carrier's mass severalfold, and the other values change with the mass.", "Masses are in electron masses, at the polar phonons' energy from each band edge, and α is the Fröhlich coupling. The model leaves out short-range forces, which can trap a carrier whatever its α.", "Here k is in the reciprocal vectors of the cell that is given."], "caution": "Some of these results are doubtful; see the notes after them.", "values": {"electron_frohlich_coupling": 1.7, "electron_polaron_binding_meV": 57, "electron_polaron_mass_m_e": 1.1, "hole_frohlich_coupling": 2.06, "hole_polaron_binding_meV": 69, "hole_polaron_mass_m_e": 1.8, "mean_longitudinal_polar_phonon_meV": 33}, "structure": {"cell": {"a": 12.234, "b": 11.726, "c": 6.556, "beta": 101.14}, "sites": [["Bi", "4e", 0, 0.1017, 0.25], ["In", "4e", 0, 0.7136, 0.25], ["Al", "8f", 0.1892, 0.4137, 0.2978], ["S", "8f", 0.1226, 0.1018, 0.6537], ["S", "8f", 0.1267, 0.2598, 0.1056], ["S", "8f", 0.1386, 0.4256, 0.6134]], "relaxed_in": "r²SCAN", "starting_structure": "a calculated one from the Alexandria database"}, "ground_state": {"method": "r²SCAN", "program": "dft", "energy_above_hull_meV_per_atom": 35, "magnetic_order": "none"}, "notes_on_the_results": {"notes": ["ε∞ is 6.74 and ε₀ is 16.2, and 1/ε∞ − 1/ε₀, as a mean over directions, is 0.0862. The longitudinal polar modes that screen most lie between 15 and 60 meV. One mean stands for them only roughly.", "Electrons, at a point near k = (0.52, 0, −0.4): the conductivity mass is 0.80, and α uses ⟨√m⟩² = 0.86. Summed over the polar modes, α is 1.70, and with a mean phonon of 33 meV the length √(ħ/2mω) is 11.7 Å. The polaron is bound by 56.8 meV, and its mass is 1.1.", "Holes, at the zone-boundary point k = (1, 0, 0): the conductivity mass is 1.2, and α uses ⟨√m⟩² = 1.3. Summed over the polar modes, α is 2.06, and with a mean phonon of 32 meV the length √(ħ/2mω) is 9.7 Å. The polaron is bound by 68.6 meV, and its mass is 1.8. By direction and band, the masses run from about 0.65 to 2.1 or more, so one mass stands for them only roughly.", "The remaining notes are on the crystal's structure and ground state.", "Spin–orbit coupling narrows the gap in r²SCAN little, if at all. In our tests on such compounds of Pb, Bi or Po, that gap was typically 20 to 30% narrower than HSE06's, which may itself be too wide."]}, "run_times": {"this_property": ["r²SCAN DFPT Γ-point phonons, permittivity and Born charges with their ground state (20 atoms, 36 k-points, further k-points of its own for the field's response): 98 s on 16 vCPUs (Intel Xeon).", "r²SCAN single point with band energies, 2 runs (20 atoms, 24 k-points): 17 s (bands at 105 k-points) and 19 s (bands at 197 k-points) on 16 vCPUs (Intel Xeon).", "r²SCAN single point with band energies (20 atoms, 24 k-points, bands at 1 k-point): 8 s on 4 vCPUs (AMD EPYC).", "Together these used 36 vCPU-minutes."]}}